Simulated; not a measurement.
{"formula": "EuCd2P2", "space_group": "P-3m1", "property": "vacancy", "of": {"defect": "Cd vacancy", "charge": 0}, "method": {"name": "r²SCAN supercell, relaxed in a fixed cell", "program": "dft", "known_error": "In 25 pure metals the vacancy's energy was 0.3 eV from the measured one on average and up to 1.1 eV off; no alloy or metallic compound was checked, and of magnetic compounds only two oxides, whose O vacancies were 0.3 and 0.9 eV too high."}, "notes": ["The remaining notes are on the crystal's structure and ground state.", "r²SCAN can make the volume of a compound of divalent Eu 5% too small.", "r²SCAN can choose the wrong magnetic order in a metal."], "caution": "The crystal's structure or ground state is in some doubt; see the notes after the results.", "values": {"formation_energy_with_its_atom_put_in_its_element_eV": null, "element_as": null, "change_of_net_moment_muB": null}, "structure": {"cell": {"a": 4.335, "c": 7.112}, "sites": [["Eu", "1a", 0, 0, 0], ["Cd", "2d", "1/3", "2/3", 0.3618], ["P", "2d", "1/3", "2/3", 0.7532]], "relaxed_in": "r²SCAN", "starting_structure": "a calculated one from the Materials Project"}, "ground_state": {"method": "r²SCAN", "program": "dft", "energy_above_hull_meV_per_atom": 0, "magnetic_order": "ferromagnetic", "kind_of_order_is_decided_in_this_method": false}, "notes_on_the_results": {"notes": ["Its energy isn't settled. It seems to shift the Fermi level of so small a supercell, which can make its energy far too high. In a supercell of 50 atoms that repeats every 10.3 Å, the calculation gave 0.35 eV for the vacancy, against hcp Cd (space group P6_3/mmc). The cell's net moment changed by −2.00 μB. A lone vacancy's energy in this crystal may be very different, so nothing here counts as a value. A learned potential (PET-OMat) gave DFT its first guess.", "The remaining notes are on the crystal's structure and ground state.", "The magnetic order is undecided, since the lowest states are too close to rank with confidence.", "r²SCAN puts europium's filled 4f states too high, which often closes a gap, and then makes its magnetic order unreliable. In that functional the crystal's electrons nearly fill whole bands, so the real one may well be a semiconductor."]}, "run_times": {"this_property": ["The learned potential PET-OMat, relaxations of a supercell with a vacancy (49 atoms, 1 defect position): 30 s on 16 vCPUs (AMD EPYC).", "r²SCAN relaxation in a fixed cell, 2 runs (18 k-points, spin-polarised, 4 steps): 4.9 min (49 atoms) and 7.8 min (50 atoms) on 16 vCPUs (Intel Xeon).", "r²SCAN single point, 3 runs (spin-polarised): from 2.8 min (49 atoms, 18 k-points) to 14 min (49 atoms, 150 k-points) on 16 vCPUs (Intel Xeon), summing to 20 min.", "r²SCAN single point (5 atoms, 180 k-points, spin-polarised): 25 s on 4 vCPUs (Intel Xeon).", "Together these used 8.8 vCPU-hours.", "Its runs, timed or not, include those on the perfect crystal, but not any shared ones behind its element's energy."]}}